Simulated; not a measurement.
{"formula": "CaSbO3", "space_group": "R3", "property": "electronic permittivity and Born charges", "method": {"name": "HSE06 perturbation theory, with the ions held, on the structure from r²SCAN", "program": "dft", "known_error": "In our tests of HSE06 on 19 crystals without moments, the electronic permittivity was typically 2% from the measured one, and at worst 35% too low."}, "notes": ["The indices and the reflectance, at normal incidence, hold well below the gap and above the vibrations, and the polarisability is by Clausius and Mossotti's relation. A single permittivity is a mean over directions, and the single index and the reflectance follow from the mean electronic permittivity. The principal indices are listed lowest first, and the birefringence is their spread.", "Tensors have x along a and y in the plane of a and b, and a Born tensor is that of the atom at its site's listed position, with a row for each direction of the field. An element's sites are numbered in the structure's order.", "The structure's stability wasn't tested in HSE06.", "The values leave out spin–orbit coupling.", "The remaining notes are on the crystal's structure and ground state.", "The gap in r²SCAN is typically 20 to 30% too narrow, by our tests."], "values": {"electronic_permittivity": 4.1, "refractive_index": 2.02, "principal_refractive_indices": [1.898, 2.085, 2.085], "birefringence": 0.187, "reflectance_below_the_gap": 0.115, "electronic_polarisability_Å3_per_formula_unit": 8.45, "electronic_permittivity_tensor": [[4.35, 0, 0], [0, 4.35, 0], [0, 0, 3.6]], "born_charges_e": [{"site": "Ca1", "mean": 2.54, "tensor": [[2.43, 0.04, 0], [-0.04, 2.43, 0], [0, 0, 2.77]]}, {"site": "Ca2", "mean": 2.52, "tensor": [[2.39, 0.15, 0], [-0.15, 2.39, 0], [0, 0, 2.78]]}, {"site": "Sb1", "mean": 4.49, "tensor": [[5.12, 0.05, 0], [-0.05, 5.12, 0], [0, 0, 3.21]]}, {"site": "Sb2", "mean": 4.5, "tensor": [[5.35, -0.04, 0], [0.04, 5.35, 0], [0, 0, 2.82]]}, {"site": "O1", "mean": -2.34, "tensor": [[-3.01, 0.66, 0.4], [0.42, -1.91, 0.26], [0.3, 0.33, -2.09]]}, {"site": "O2", "mean": -2.35, "tensor": [[-3.19, -0.6, 0.26], [-0.24, -2.08, -0.32], [0.53, -0.36, -1.77]]}]}, "structure": {"cell": {"a": 5.702, "c": 14.846}, "sites": [["Ca", "3a", 0, 0, 0], ["Ca", "3a", 0, 0, 0.2727], ["Sb", "3a", 0, 0, 0.4851], ["Sb", "3a", 0, 0, 0.784], ["O", "9b", 0.0703, 0.7327, 0.5519], ["O", "9b", 0.0801, 0.3774, 0.069]], "relaxed_in": "r²SCAN", "starting_structure": "a calculated one from the Open Quantum Materials Database"}, "ground_state": {"method": "r²SCAN", "program": "dft", "energy_above_hull_meV_per_atom": 136, "magnetic_order": "none"}, "run_times": {"this_property": ["HSE06 single point (10 atoms, 3×3×3 k-mesh): 10 s on 16 vCPUs (Intel Xeon).", "HSE06 DFPT permittivity and Born charges with their ground state (10 atoms, 3×3×3 k-mesh, further k-points of its own for the field's response): 32 s on 16 vCPUs (Intel Xeon).", "Together these used 11 vCPU-minutes."]}}